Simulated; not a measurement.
{"formula": "C18H12Lu2O14", "space_group": "P-1", "property": "point defect", "of": {"defect": "Cl on O's site", "site": ["O", "2i", 0.3583, 0.5502, 0.3346]}, "method": {"name": "DD-RSH-CAM supercell at one k-point, with the atoms held where r²SCAN+rVV10 left them after a search in PBEsol, and corrected for its size", "program": "VASP 6.6.1, with our DFT code for the band gap and the permittivities, and pydefect 0.10.1 for the correction", "known_error": "Seventeen donors' levels were 0.19 eV from measured ones on average, but the six deeper than 0.1 eV were 0.4 off and the worst 1.7."}, "notes": ["Only the nearest neighbours are listed, so longer bonds may be left out.", "In our tests on nine oxides of Zn, Cd or main-group metals, DD-RSH-CAM's gap was always wider than the measured one, by 0.7 eV on average. So this gap may be too wide, and levels may lie nearer one edge or both than is given.", "The remaining notes are on the crystal's structure and ground state.", "The gap in r²SCAN+rVV10 is typically 20 to 30% too narrow, by our tests."], "caution": "Some of these results are doubtful; see the notes after them.", "values": {"host_band_gap_eV": 5.89, "stable_charges": [1, 0], "further_charges_may_be_stable": true, "transition_levels": [{"charges": "+1/0", "above_valence_band_eV": null, "below_conduction_band_eV": null}]}, "structure": {"cell": {"a": 6.957, "b": 7.426, "c": 10.077, "alpha": 74.88, "beta": 71.67, "gamma": 87.99}, "sites": [["Lu", "2i", 0.1886, 0.2836, 0.4863], ["H", "2i", 0.228, 0.4101, 0.1489], ["H", "2i", 0.182, 0.8046, 0.0889], ["H", "2i", 0.3398, 0.3887, 0.8959], ["H", "2i", 0.276, 0.6606, 0.332], ["H", "2i", 0.4314, 0.8085, 0.8497], ["H", "2i", 0.4937, 0.5859, 0.333], ["C", "2i", 0.0639, 0.4905, 0.8565], ["C", "2i", 0.126, 0.4659, 0.7077], ["C", "2i", 0.1281, 0.4477, 0.0839], ["C", "2i", 0.1913, 0.4373, 0.9415], ["C", "2i", 0.212, 0.9886, 0.2794], ["C", "2i", 0.3222, 0.8888, 0.0496], ["C", "2i", 0.3602, 0.997, 0.1339], ["C", "2i", 0.4176, 0.9285, 0.5575], ["C", "2i", 0.4613, 0.8909, 0.9161], ["O", "2i", 0.0317, 0.5374, 0.6193], ["O", "2i", 0.1117, 0.8344, 0.3485], ["O", "2i", 0.198, 0.1291, 0.3273], ["O", "2i", 0.2471, 0.9887, 0.6062], ["O", "2i", 0.2672, 0.357, 0.6723], ["O", "2i", 0.3583, 0.5502, 0.3346], ["O", "2i", 0.4707, 0.7638, 0.5921]], "relaxed_in": "r²SCAN+rVV10", "starting_structure": "a measured one from the Crystallography Open Database"}, "ground_state": {"method": "r²SCAN+rVV10", "program": "our DFT code", "energy_above_hull_meV_per_atom": 130, "magnetic_order": "none"}, "notes_on_the_results": {"notes": ["Charges from +1 to −1 were calculated, in a supercell of 92 atoms whose images lie 10.0 Å apart. There, at one mean-value k-point, away from Γ, VASP relaxed eleven defect structures with PBEsol, and then, with r²SCAN+rVV10, the best at each charge that the defect held. A relaxation stops, often at its first step in the second functional, once it is predicted to gain under 4 meV more in the first or 8 meV in the second, and that gain is counted. One that runs out of steps may have up to 50 meV left. The size correction (after Kumagai and Oba) uses a static permittivity of 4.1 to 5.9 by axis. Of three sites it is on the one that is lowest at a charge of +1, by 0.47 and 1.25 eV in PBEsol. Its other charges were started only there, and on another site its levels may differ. Of the seven sites that O has, only three were calculated.", "VASP then ran DD-RSH-CAM on two of the defect's structures and on the perfect cell, with the atoms held. Those are the states that were stable in r²SCAN or might become so, and the hybrid hasn't tested any other charge. The valence-band top is the perfect cell's highest level, moved by r²SCAN's step from its k-point to the true top, and the gap of 5.9 eV is DD-RSH-CAM's by our DFT code. DD-RSH-CAM's share of exact exchange falls from 100% at short range to 35% at long range, which is the inverse of the crystal's electronic permittivity, and is half way between at 0.4 Å.", "A carrier that is widely spread in r²SCAN isn't shown to be localised in the hybrid. In so small a cell its exchange with itself and the size correction then make its level too deep, so that isn't settled.", "As the Fermi level rises through the gap, the defect's charge goes from +1 to 0. (+1/0) isn't settled, and came out 4.17 eV above the valence-band top and 1.72 eV below the conduction-band bottom. No negative state was found to be stable in the gap.", "Counting from the valence-band top, the study from r²SCAN+rVV10's energies, in HSE06's gap of 4.3 eV, has (+1/0) not settled.", "At a charge of +1, it has 2 H at 1.79 to 1.82 Å, where O had 2 H at 0.98 Å, and lies 0.6 Å off the site, and 2 H atoms have moved 0.8 Å away from the defect's site. At a charge of 0, with one unpaired electron and 70% of the atoms' spin on four C and one O, it has 2 H at 1.77 to 1.89 Å, where O had 2 H at 0.98 Å, and lies 0.6 Å off the site, and 2 H atoms have moved 0.8 to 0.9 Å away from the defect's site.", "At a charge of +1, DD-RSH-CAM leaves a force of 1.8 eV/Å, net of any in the perfect cell, on an atom, so that state might gain up to some tenths of an eV by relaxing. At a charge of 0 the structure wasn't relaxed in the hybrid, and may spread the electron too far in so polar a crystal, so its level may be deeper.", "At a charge of −1 the extra electrons spread widely from each of the search's usual starting structures that settled in PBEsol, whose conduction band lies too low. A DX centre isn't ruled out."]}, "run_times": {"this_property": ["Our DFT code, r²SCAN DFPT permittivity and Born charges with their ground state (46 atoms, 24 k-points, further k-points of its own for the field's response): 66 s on 16 vCPUs (Intel Xeon).", "Our DFT code, RPA@r²SCAN dielectric matrix at one q-point with its ground state (46 atoms, 2 k-points, 1,988 empty bands, 150 eV screening cutoff): 2.2 min on 16 vCPUs (Intel Xeon).", "Our DFT code, DD-RSH-CAM single point (46 atoms, 12 k-points): 5.5 min on 16 vCPUs (Intel Xeon).", "Our DFT code, DD-RSH-CAM's screened stand-in single point with band energies (46 atoms, 12 k-points, bands at 3 k-points): 5.7 min on 16 vCPUs (Intel Xeon).", "Our DFT code, r²SCAN single point, 2 runs (46 atoms): 8 s (24 k-points) and 24 s (100 k-points) on 16 vCPUs (AMD EPYC).", "Our DFT code, r²SCAN single point with band energies, 3 runs (46 atoms, 24 k-points): from 16 s (bands at 15 k-points) to 28 s (bands at 108 k-points) on 16 vCPUs, summing to 61 s.", "Our DFT code, HSE06 single point with band energies (46 atoms, 12 k-points, bands at 3 k-points): 2.6 min on 16 vCPUs (AMD EPYC).", "Our DFT code, r²SCAN single point with band energies (46 atoms, 48 k-points, bands at 4 k-points): 8 s on 16 vCPUs (AMD EPYC).", "Our DFT code, r²SCAN DFPT Γ-point phonons, permittivity and Born charges with their ground state (46 atoms, 24 k-points, further k-points of its own for the field's response): 4.3 min on 16 vCPUs (Intel Xeon).", "pydefect, finite-size charge corrections, 18 runs: 2 to 4 s each on 4 vCPUs, summing to 41 s.", "Its runs, timed or not, include those on the perfect crystal, and the semilocal search for the defect's structures."]}}